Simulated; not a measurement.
{"formula": "YAg3S3", "space_group": "R-3", "property": "Seebeck coefficient against doping and temperature", "of": {"carriers": "holes"}, "method": {"name": "Boltzmann equation at a constant relaxation time, on r²SCAN's bands with spin–orbit coupling", "program": "The DFT code and BoltzTraP2 26.3.1", "known_error": "In our only tests with gaps over 1 eV in r²SCAN, on three oxides and TiCoSb, whose gaps reach 2.2 eV, it fell short of all 14 measured coefficients, typically by a third."}, "notes": ["BoltzTraP2 interpolated the bands from 189 k-points that symmetry leaves distinct, and misses further points near the edges by about 2 meV.", "Each mass is that of one parabolic band with as many holes and the same conductivity or Seebeck coefficient.", "The values without an axis are for grains of all orientations side by side.", "While one sign of carrier conducts, the coefficient depends on how the relaxation time changes with energy, and not on its length. The second set of values has scattering in proportion to the density of states, which in doped crystals missed measurements by more, nearly always falling short, and sometimes had the wrong sign.", "The highest power factor is sought among the dopings of 10¹⁷ to 10²¹ per cm³ that give the coefficient the carriers' own sign, and leave the Fermi level within 0.5 eV of the gap.", "Doping only moves the Fermi level in the static crystal's bands, which is crude at 10²¹ per cm³. Phonon drag and polarons are left out, and whether the crystal can be so doped or so heated isn't calculated.", "The remaining notes are on the crystal's structure and ground state.", "r²SCAN puts Cu's and Ag's filled d levels too high, so such a compound's gap is typically 0.6 to 1.1 eV too narrow, and can close."], "caution": "Some of these results are doubtful; see the notes after them.", "structure": {"cell": {"a": 7.231, "c": 19.926}, "sites": [["Ag", "18f", 0.0065, 0.2448, 0.1162], ["Y", "6c", 0, 0, 0.3368], ["S", "18f", 0.0065, 0.388, 0.9207]], "relaxed_in": "r²SCAN", "starting_structure": "a calculated one from the Alexandria database"}, "values": {"net_doping_per_cm3": [1e+18, 1e+19, 1e+20, 1e+21], "seebeck_coefficient_microvolt_per_K": {"300 K": [583, 390, 222, 78], "600 K": [704, 506, 311, 128], "900 K": [754, 555, 358, 167]}, "seebeck_coefficient_with_scattering_by_density_of_states_microvolt_per_K": {"300 K": [445, 251, 85, 19], "600 K": [588, 390, 200, 54], "900 K": [664, 466, 271, 95]}, "seebeck_coefficient_by_axis_microvolt_per_K": {"a": {"300 K": [653, 456, 266, 81], "600 K": [723, 525, 327, 132], "900 K": [762, 563, 365, 169]}, "c": {"300 K": [522, 328, 164, 69], "600 K": [667, 470, 279, 118], "900 K": [736, 537, 341, 160]}}, "conductivity_over_relaxation_time_1e18_per_ohm_m_s": {"300 K": [0.039, 0.38, 3.5, 25], "600 K": [0.025, 0.25, 2.4, 19], "900 K": [0.017, 0.17, 1.7, 14]}, "conductivity_over_relaxation_time_by_axis_1e18_per_ohm_m_s": {"a": {"300 K": [0.027, 0.27, 3.0, 28], "600 K": [0.024, 0.24, 2.4, 20], "900 K": [0.018, 0.18, 1.7, 15]}, "c": {"300 K": [0.062, 0.59, 4.5, 20], "600 K": [0.026, 0.26, 2.4, 16], "900 K": [0.016, 0.16, 1.5, 12]}}, "undoped_seebeck_coefficient_microvolt_per_K": {"900 K": -281}, "undoped_seebeck_coefficient_with_scattering_by_density_of_states_microvolt_per_K": {"900 K": -851}, "undoped_seebeck_coefficient_by_axis_microvolt_per_K": {"a": {"900 K": 138}, "c": {"900 K": -639}}, "undoped_conductivity_over_relaxation_time_1e18_per_ohm_m_s": {"900 K": 0.00019}, "undoped_conductivity_over_relaxation_time_by_axis_1e18_per_ohm_m_s": {"a": {"900 K": 0.00013}, "c": {"900 K": 0.00032}}, "undoped_carriers_of_each_sign_per_cm3": {"900 K": 4100000000000000.0}, "fermi_level_below_the_valence_band_top_eV": {"300 K": [-0.1, -0.03, 0.03, 0.13], "600 K": [-0.28, -0.16, -0.04, 0.1], "900 K": [-0.5, -0.32, -0.14, 0.06]}, "conductivity_mass_in_electron_masses": {"300 K": [0.73, 0.74, 0.8, 1.1], "600 K": [1.1, 1.1, 1.2, 1.5], "900 K": [1.7, 1.7, 1.7, 2.0]}, "seebeck_mass_in_electron_masses": {"300 K": [2.0, 2.1, 2.5, 2.7], "600 K": [2.5, 2.6, 2.6, 2.5], "900 K": [2.5, 2.5, 2.5, 2.4]}, "highest_power_factor_over_relaxation_time_1e10_W_per_m_K2_s": {"300 K": 23, "600 K": 35, "900 K": 39}, "doping_at_that_power_factor_per_cm3": {"300 K": 4e+20, "600 K": 5e+20, "900 K": 8e+20}, "seebeck_coefficient_at_that_power_factor_microvolt_per_K": {"300 K": 144, "600 K": 181, "900 K": 188}, "gap_of_these_bands_eV": 1.71}, "ground_state": {"method": "r²SCAN", "program": "dft", "energy_above_hull_meV_per_atom": 31, "magnetic_order": "none"}, "notes_on_the_results": {"notes": ["The bands have a gap of 1.71 eV, against a gap of 1.71 eV without spin–orbit coupling.", "Within 0.3 eV of their top, the valence bands have maxima at Γ (one valley), at the zone-boundary point k = (0, 0.5, 1) (3 valleys, 0.06 eV lower) and at the zone-boundary point k = (0.5, 0, 0.5) (3 valleys, 0.22 eV lower). Here k is in the reciprocal axes of the conventional cell. Valleys with a barrier of under 15 meV between them count as one.", "The undoped values hang on the gap, and the coefficient above all on the assumption that electrons and holes have the same relaxation time. At 900 K they hold only for a perfect crystal, since a real one's defects can outnumber so few carriers. At 900 K the coefficient can be tens of μV/K off, since the sums count no state over 18 kT from the Fermi level. At 300 and 600 K the gap is too wide for the sums to give them.", "The remaining notes are on the crystal's structure and ground state.", "The crystal's relaxation moved far from the starting structure."]}, "run_times": {"this_property": ["r²SCAN+SOC single point with band energies, 3 runs (14 atoms, 50 k-points): from 19 s (bands at 23 k-points) to 64 s (bands at 121 k-points) on 16 vCPUs, summing to 2.0 min.", "BoltzTraP2, band interpolation and Boltzmann transport (14 atoms, 10 bands, 189 irreducible k-points): 3 s on 4 vCPUs (AMD EPYC).", "BoltzTraP2, band interpolation and search for valleys (14 atoms, 10 bands, 189 irreducible k-points): 2 s on 4 vCPUs (AMD EPYC).", "Together these used 32 vCPU-minutes."]}}